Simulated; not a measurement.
{"formula": "VNi4P16", "space_group": "C2/c", "property": "orbital make-up of the electronic states", "method": {"name": "r²SCAN, with Löwdin's projections of the states", "program": "our DFT code", "known_error": "In our tests on 61 crystals, our DFT code and VASP agreed within 0.05 eV on a centre and 1 point on a share nine times in ten, but another choice of orbitals often changes a share by 10 to 60% of itself, and typically moves a centre by 0.1 eV, or by 0.3 for an early metal's d and 0.7 for a metal's p."}, "notes": ["Our DFT code projects the states on free atoms' orbitals, made orthogonal by Löwdin's method, and our own script averages over energy, so counts and shares are approximate.", "A shell's centre is the mean energy of the middle 80% of its filled states, over all its element's atoms, and its marks are the means around their 10% and 90% points. Its count includes its share of the bonds, so a formally empty shell has one too.", "Energies are from the Fermi level, and states are counted down to −12 eV, or −17 for V 3d and P 3p. A shell may have gaps between its marks, so its centre is a mean and needn't be a level. Weight in a distant band can pull a mark far out, and the centre too.", "Densities of states are of both spins, and are converged to about 5%, except beside narrow peaks and in dips. Those at the Fermi level are averaged over about 0.1 eV, so beside a steep edge they take in its tail.", "The rest of the states lies in shells that aren't named, such as most elements' outer s, or in no orbital, as between the atoms. Most metals' empty p shells aren't projected on, so their neighbours' counts and shares take in part of that weight."], "structure": {"cell": {"a": 19.513, "b": 5.65, "c": 11.069, "beta": 100.97}, "sites": [["V", "4e", 0, 0.1068, 0.25], ["Ni", "8f", 0.1063, 0.4051, 0.5744], ["Ni", "8f", 0.2496, 0.0566, 0.1289], ["P", "8f", 0.0038, 0.2337, 0.6078], ["P", "8f", 0.0603, 0.4458, 0.3668], ["P", "8f", 0.061, 0.2179, 0.0824], ["P", "8f", 0.1189, 0, 0.8373], ["P", "8f", 0.1405, 0.3705, 0.7812], ["P", "8f", 0.1412, 0.0371, 0.542], ["P", "8f", 0.2126, 0.4361, 0.0538], ["P", "8f", 0.2208, 0.1642, 0.3123]], "relaxed_in": "r²SCAN", "starting_structure": "a calculated one from the Materials Project"}, "values": {"filled_shells": {"V 3d": {"electrons_per_atom": 4.2, "centre_eV": -2.44, "lower_mark_eV": -6.4, "upper_mark_eV": -0.5}, "Ni 3d": {"electrons_per_atom": 8.7, "centre_eV": -3.47, "lower_mark_eV": -5.3, "upper_mark_eV": -2.3}, "P 3p": {"electrons_per_atom": 3.4, "centre_eV": -5.11, "lower_mark_eV": -10.7, "upper_mark_eV": -2.0}}, "states_at_the_fermi_level_per_eV_per_atom": 0.31, "mean_states_per_eV_per_atom_in_ranges_from_the_fermi_level": {"−1.5 to 0 eV": 0.19, "−0.3 to 0 eV": 0.33, "0 to 0.3 eV": 0.38, "0 to 1.5 eV": 0.44}, "shares_at_the_fermi_level_percent": {"P 3p": 44, "Ni 3d": 29, "V 3d": 8, "the rest": 18}, "states_at_the_fermi_level_per_eV_per_atom_of_its_element": {"V 3d": 0.54, "Ni 3d": 0.47, "P 3p": 0.18}}, "ground_state": {"method": "r²SCAN", "program": "our DFT code", "energy_above_hull_meV_per_atom": 12, "magnetic_order": "none"}, "notes_on_the_results": {"notes": ["Within 1.5 eV of the Fermi level the density of states, per eV and atom and averaged over about 0.1 eV, is highest (0.50) at +1.15 eV. Within 1.5 eV of the Fermi level it is lowest (0.097) at −0.85 eV."]}, "run_times": {"this_property": ["Our DFT code, r²SCAN single point with density of states (42 atoms, 196 k-points, 864-point k-mesh for the density of states): 7.1 min on 16 vCPUs (AMD EPYC)."]}}